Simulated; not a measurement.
{"formula": "Y2Au3Zn6", "space_group": "P-62m", "property": "plasma frequency and Fermi velocity", "method": {"name": "r²SCAN", "program": "The DFT code and BoltzTraP2 26.3.1", "known_error": "In our tests on 28 metals, its plasma frequencies missed the measured ones by 13% in the median and were mostly too high, most of all in the magnets Fe and FeSn, at 1.7 and 2.6 times the measured."}, "notes": ["BoltzTraP2 interpolated the bands from 561 irreducible k-points. The sums over the Fermi surface are at 300 K, without spin–orbit coupling. The plasma frequency is Drude's, unscreened. All electrons are taken to have one mean free path λ, which isn't calculated. Correlations that make electrons heavier are left out."], "structure": {"cell": {"a": 7.607, "c": 4.11}, "sites": [["Y", "2c", "1/3", "2/3", 0], ["Au", "3g", 0.3989, 0, 0.5], ["Zn", "3f", 0.191, 0, 0], ["Zn", "3g", 0.733, 0, 0.5]], "relaxed_in": "r²SCAN", "starting_structure": "a calculated one from the Alexandria database"}, "values": {"plasma_frequency_eV": 4.65, "rms_fermi_velocity_1e5_m_per_s": 5.49, "resistivity_times_mean_free_path_1e-16_ohm_m2": 13.6, "lowest_plasma_frequency_eV": 3.83, "highest_plasma_frequency_eV": 5.95, "resistivity_times_mean_free_path_along_best_axis_1e-16_ohm_m2": 8.41, "resistivity_times_mean_free_path_along_worst_axis_1e-16_ohm_m2": 19.6}, "ground_state": {"method": "r²SCAN", "program": "dft", "energy_above_hull_meV_per_atom": 61, "magnetic_order": "none"}, "notes_on_the_results": {"notes": ["The plasma frequency is 3.83 eV in the ab plane and 5.95 along c, with a root mean square of 4.65. On their own k-mesh, these sums have 0.51 states per eV and atom at the Fermi level.", "The resistivity times λ is 19.6 × 10⁻¹⁶ Ω m² in the ab plane and 8.41 along c, with a harmonic mean of 13.6."]}, "run_times": {"this_property": ["r²SCAN single point with band energies (11 atoms, 250 k-points, bands at 42 k-points): 63 s on 4 vCPUs (Intel Xeon).", "r²SCAN single point with band energies, 6 runs (11 atoms, 250 k-points): from 14 s (bands at 228 k-points) to 61 s (bands at 320 k-points) on 16 vCPUs, summing to 4.2 min.", "BoltzTraP2, band interpolation and Boltzmann transport, 4 runs (11 atoms): from 6 s (8 bands, 42 irreducible k-points) to 9 s (7 bands, 561 irreducible k-points) on 4 vCPUs (Intel Xeon), summing to 30 s.", "Together these used 73 vCPU-minutes."]}}